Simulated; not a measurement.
{"formula": "BaB2H6", "space_group": "R3m", "property": "refractive index and optical absorption", "method": {"name": "r²SCAN+rVV10 by independent particles, moved to HSE06's gap, without excitons, local fields, phonons or spin–orbit coupling", "program": "dft", "known_error": "In our tests on 54 crystals with direct gaps over 1.2 eV, it missed the refractive index measured below the gap by 3% on average, while Abbe numbers were about a quarter too high, and absorption near the edge was often only half the measured."}, "notes": ["Local fields would lower the index and the absorption most for light polarised perpendicular to its layers. In our tests on four layered semiconductors, that index less the one within the layers was 0.2 to 0.6 too high, so a large birefringence may be half the real one, and a small one many times too small or of the wrong sign.", "Coordinates of k are in the reciprocal axes of the conventional cell.", "The remaining notes are on the crystal's structure and ground state.", "The gap in r²SCAN+rVV10 is typically 20 to 30% too narrow, by our tests."], "structure": {"cell": {"a": 4.87, "c": 14.55}, "sites": [["Ba", "3a", 0, 0, 0], ["B", "3a", 0, 0, 0.2649], ["B", "3a", 0, 0, 0.3888], ["H", "9b", 0.1348, 0.8652, 0.2323], ["H", "9b", 0.1343, 0.8657, 0.4227]], "relaxed_in": "r²SCAN+rVV10", "starting_structure": "a calculated one from the Alexandria database"}, "values": {"refractive_index_at_long_wavelengths": 1.78, "electronic_permittivity": 3.18, "refractive_index_at_589_nm": 1.82, "refractive_index_at_589_nm_by_polarisation": {"across c": 1.84, "along c": 1.78}, "birefringence_at_long_wavelengths": 0.06, "birefringence_at_589_nm": 0.062, "abbe_number": 34, "onset_of_direct_absorption_at_1_per_μm_eV": 5.1, "onset_above_band_gap_eV": 0.29, "onset_of_direct_absorption_at_10_per_μm_eV": 5.74, "direct_absorption_at_589_nm_per_μm": 0, "efficiency_of_an_ideal_solar_cell_0.5_μm_thick_by_direct_absorption_percent": 0.0}, "ground_state": {"method": "r²SCAN+rVV10", "program": "dft", "energy_above_hull_meV_per_atom": 40, "magnetic_order": "none"}, "notes_on_the_results": {"notes": ["Every transition is moved up by 0.78 eV, which makes the least direct gap 5.10 eV, as in HSE06. The band gap in HSE06 is 4.80 eV, and without phonons nothing is absorbed between the two.", "The transition across r²SCAN+rVV10's least direct gap, at a point near k = (0.24, 0.4, 0.78), is weak: its Kane energy 2|p|²/m is 0.39 eV, as a mean over polarisations (0.49 across c and 0.20 along c). The first transition at that point whose mean Kane energy is 1 eV or more lies 1.44 eV higher.", "Up to 12 eV, the mean ε₂, smoothed by 0.1 eV, has peaks of 1.1 at 5.9 eV, 3.8 at 6.6 eV, 6.5 at 8.7 eV and 3.9 at 9.5 eV.", "The onsets share the error of HSE06's gap. In our tests on crystals other than halides to which it gave 4 to 6 eV, HSE06 missed 14 measured band gaps by 0.4 eV on average, nearly always too narrow, and 28 edges of absorption by as much, either way."]}, "run_times": {"this_property": ["HSE06 single point with band energies (9 atoms, 4×4×4 k-mesh, bands at 3 k-points): 13 s on 16 vCPUs (Intel Xeon).", "r²SCAN+rVV10 single point with independent-particle optics (9 atoms, 196 k-points, 40 bands, k·p interpolation between the k-points): 22 s on 4 vCPUs (Intel Xeon).", "r²SCAN+rVV10 single point with independent-particle optics (9 atoms, 196 k-points, 1 k-point for the optics, 20 empty bands): 17 s on 4 vCPUs (Intel Xeon).", "Together these used 6.1 vCPU-minutes."]}}